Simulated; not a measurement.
{"formula": "Na2SnSe3", "space_group": "C2/m", "property": "electric field gradients and quadrupole couplings", "method": {"name": "r²SCAN+rVV10", "program": "dft", "known_error": "In our tests on 74 crystals, 83 quadrupole couplings of various elements lay typically 10% from the measured ones, and within 25% four times in five, though small ones can be far off."}, "notes": ["The gradients are for atoms at rest. Vzz is the tensor's principal value of largest size. A coupling is the size of eQVzz/h, for the isotope's tabulated quadrupole moment Q (Stone, IAEA, INDC(NDS)-0833, 2021). A site's number counts its element's sites in the structure's order.", "Spin–orbit coupling is left out, which can move the gradients at and beside Sn. In our tests it moved some heavy elements' by next to nothing, and Bi's in Bi₂Se₃ by over half.", "The remaining notes are on the crystal's structure and ground state.", "The gap in r²SCAN+rVV10 is typically 20 to 30% too narrow, by our tests."], "values": {"sites": {"Na1": {"Vzz_1e21_V_per_m2": -1.22, "asymmetry": 0.01, "Vzz_axis": "towards a neighbouring Se", "isotope": "23Na", "quadrupole_coupling_size_MHz": 3.06, "highest_NQR_line_MHz": 1.53}, "Na2": {"Vzz_1e21_V_per_m2": 0.123, "asymmetry": 0.45, "Vzz_axis": "at 65° to its shortest bond (to Se)", "isotope": "23Na", "quadrupole_coupling_size_MHz": 0.31, "highest_NQR_line_MHz": 0.16}, "Na3": {"Vzz_1e21_V_per_m2": 0.61, "asymmetry": 0.67, "Vzz_axis": "at 88° to its shortest bond (to Se)", "isotope": "23Na", "quadrupole_coupling_size_MHz": 1.54, "highest_NQR_line_MHz": 0.825}, "Sn": {"Vzz_1e21_V_per_m2": -0.74, "asymmetry": 0.12}, "Se1": {"Vzz_1e21_V_per_m2": -23.6, "asymmetry": 0.51}, "Se2": {"Vzz_1e21_V_per_m2": -24.5, "asymmetry": 0.55}}}, "structure": {"cell": {"a": 6.952, "b": 12.053, "c": 7.275, "beta": 108.67}, "sites": [["Na", "2a", 0, 0, 0], ["Na", "2d", 0, 0.5, 0.5], ["Na", "4g", 0, 0.3419, 0], ["Sn", "4h", 0, 0.1681, 0.5], ["Se", "4i", 0.2156, 0, 0.7238], ["Se", "8j", 0.2433, 0.1803, 0.2742]], "relaxed_in": "r²SCAN+rVV10", "starting_structure": "a calculated one from the Alexandria database"}, "ground_state": {"method": "r²SCAN+rVV10", "program": "dft", "energy_above_hull_meV_per_atom": 0, "magnetic_order": "none"}, "run_times": {"this_property": ["r²SCAN+rVV10 single point with electric field gradients (12 atoms, 135 k-points): 8 s on 16 vCPUs (Intel Xeon)."]}}